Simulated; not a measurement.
{"formula": "Sr2ZnMoO6", "space_group": "I4/m", "property": "point defect", "of": {"defect": "Mo vacancy"}, "method": {"name": "HSE06 supercell at one k-point, with the atoms held where r²SCAN left them after a search in PBEsol, and corrected for its size", "program": "VASP 6.6.1, with our DFT code for the band gap and the permittivities, and pydefect 0.10.1 for the correction"}, "notes": ["Charges from +4 to −6 were calculated, in a supercell of 60 atoms whose images lie 9.7 Å apart. There, at one mean-value k-point, away from Γ, VASP relaxed 101 defect structures with PBEsol, and then, with r²SCAN, the best at each charge that the defect held. A relaxation stops, often at its first step in the second functional, once it is predicted to gain under 4 meV more in the first or 8 meV in the second, and that gain is counted. One that runs out of steps may have up to 50 meV left. The size correction (after Kumagai and Oba) uses a static permittivity of 30 to 37 by axis.", "Only the nearest neighbours are listed, so longer bonds may be left out.", "In such a compound of Mo, HSE06's gap may be too wide as well as too narrow, and the levels' depths err with it.", "The remaining notes are on the crystal's structure and ground state.", "The gap in r²SCAN is typically 20 to 30% too narrow, by our tests."], "caution": "Some of these results are doubtful; see the notes after them.", "structure": {"cell": {"a": 5.562, "c": 8.019}, "sites": [["Sr", "4d", 0, 0.5, 0.25], ["Zn", "2a", 0, 0, 0], ["Mo", "2b", 0, 0, 0.5], ["O", "4e", 0, 0, 0.2607], ["O", "8h", 0.2189, 0.302, 0]], "relaxed_in": "r²SCAN", "starting_structure": "a measured one from the Crystallography Open Database"}, "values": {"host_band_gap_eV": 3.64, "stable_charges": null, "transition_levels": [{"charges": "+4/+3", "above_valence_band_eV": 0.36, "below_conduction_band_eV": 3.28}, {"charges": "+3/+1", "above_valence_band_eV": null, "below_conduction_band_eV": null}, {"charges": "+1/-2", "above_valence_band_eV": null, "below_conduction_band_eV": null}, {"charges": "-2/-6", "above_valence_band_eV": null, "below_conduction_band_eV": null}]}, "ground_state": {"method": "r²SCAN", "program": "our DFT code", "energy_above_hull_meV_per_atom": 3, "magnetic_order": "none"}, "notes_on_the_results": {"notes": ["VASP then ran HSE06 on twelve of the defect's structures and on the perfect cell, with the atoms held. Those are the states that were stable in r²SCAN or might become so, and the hybrid hasn't tested any other charge. The valence-band top is the perfect cell's highest level, moved by r²SCAN's step from its k-point to the true top, and the gap of 3.6 eV is HSE06's by our DFT code.", "The study in r²SCAN has these doubts. The closed shell at a charge of +2 came out unstable beside a stable open one, from whose structure it wasn't started. So a lower form or spin of it may have been missed, and its energy and levels aren't settled. The closed shell at a charge of 0 came out unstable beside a stable open one, from whose structure it wasn't started. So a lower form or spin of it may have been missed, and its energy and levels aren't settled. That charge may be the lowest in mid-gap, so the energy there isn't settled. With the Fermi level at the conduction-band bottom, Zn on Mo's site and a distant vacancy of Zn together may cost less, so there this vacancy may turn into such a pair. The hybrid ran only on its structures, so a level beside a charge of +2 and 0 isn't settled here either.", "A hybrid can put a charge's structures and spins in another order than r²SCAN does, and tends to favour bonds between anions. So any other one that r²SCAN had relaxed was to be repeated too, if by r²SCAN's differences of energy it would come within 0.2 eV of being stable in HSE06, or within 0.8 eV where it has more such bonds than r²SCAN's choice. That added two runs, at a charge of +3 and −2, but none of them changes the stable states.", "The level (+4/+3) lies 0.36 eV above the valence-band top and 3.28 eV below the conduction-band bottom. (+3/+1) isn't settled, and came out 1.75 eV above the valence-band top and 1.89 eV below the conduction-band bottom. It takes more than one electron at once (negative U), and there the charge +2 lies 0.98 eV higher.", "At a charge of −6, its 6 nearest O (at first 1.91 Å away) move about 0.25 Å outwards. At a charge of −2, one O atom nearby moves 1.4 Å towards the site, and then has 2 O at 1.45 to 1.49 Å. At a charge of +1, with one unpaired electron and 70% of the atoms' spin on two O, one O atom nearby moves 1.6 Å, and then has 1 O at 1.39 Å, while one other O atom moves 1.4 Å, and 5 atoms have between them formed 3 O–O bonds of 1.39 to 1.44 Å. At a charge of +3, with one unpaired electron and 96% of the atoms' spin on six O, one O atom nearby moves 1.7 Å, and then has 2 O at 1.40 Å, while 2 other O atoms move 0.9 to 1.5 Å, and 6 atoms have between them formed 4 O–O bonds of 1.40 Å. At a charge of +4, one O atom nearby moves 1.6 Å, and then has 2 O at 1.35 to 1.38 Å, while 2 other O atoms move 0.8 to 1.5 Å, and 6 atoms have between them formed 4 O–O bonds of 1.35 to 1.38 Å.", "At a charge of −3, HSE06 leaves a force of 1.9 eV/Å, net of any in the perfect cell, on an atom of a localised state that misses being stable by 0.35 eV, so that state might gain up to some tenths of an eV by relaxing.", "At a charge of −4 or above, the vacancy's holes can bond the anions around it in many ways. So further starting structures brought those anions together, or moved one towards the empty site. The most promising new structures, if any, were also relaxed in r²SCAN, and count where it finds them clearly lower. A still lower one isn't ruled out. At a charge of −6 the correction for the cell's size is 4.6 eV. It takes the charge as a point, and hasn't been tested here at so high a charge, so what rests on that state is less sure than usual.", "Separate calculations, on this crystal or similar ones, suggest that, at a charge of −2, −3, −4, −5 or −6, the vacancy may have a lower structure than this search found, in which an atom of another element has left its own site for the empty one. So the values that this is estimated to change most aren't given, and others may be off by some tenths of an eV. The other values and notes are for the structures that were found, which may persist behind a barrier that wasn't calculated."], "on_the_method": {"known_error": "This sort of defect wasn't checked systematically, but donors' levels deeper than 0.1 eV were 0.3 eV from measured ones on average, and anion vacancies' 0.5 eV."}}, "run_times": {"this_property": ["Our DFT code, r²SCAN single point (10 atoms, 4×4×4 k-mesh): 12 s on 4 vCPUs (AMD EPYC 7R43).", "Our DFT code, HSE06 single point with band energies (10 atoms, 4×4×4 k-mesh, bands at 4 k-points): 35 s on 16 vCPUs (AMD EPYC).", "Our DFT code, r²SCAN single point with band energies (10 atoms, 6×6×6 k-mesh, bands at 4 k-points): 8 s on 4 vCPUs (AMD EPYC).", "Our DFT code, r²SCAN DFPT Γ-point phonons, permittivity and Born charges with their ground state (10 atoms, 5×5×5 k-mesh, further k-points of its own for the field's response): 21 s on 16 vCPUs (AMD EPYC).", "pydefect, finite-size charge corrections, 129 runs: 1 to 5 s each on 4 vCPUs, summing to 5.0 min.", "Its runs, timed or not, include those on the perfect crystal, and the semilocal search for the defect's structures."]}}